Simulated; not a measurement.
{"formula": "YOF", "space_group": "P2_1/c", "property": "point defect", "of": {"defect": "interstitial O"}, "method": {"name": "HSE06 supercell at one k-point, with the atoms held where r²SCAN left them after a search in PBEsol, and corrected for its size", "program": "VASP 6.6.1, with our DFT code for the band gap and the permittivities, and pydefect 0.10.1 for the correction", "known_error": "This sort of defect wasn't checked systematically, but donors' levels deeper than 0.1 eV were 0.3 eV from measured ones on average, and anion vacancies' 0.5 eV."}, "notes": ["Charges from +2 to −2 were calculated, in a supercell of 72 atoms whose images lie 10.2 Å apart. There, at one mean-value k-point, away from Γ, VASP relaxed 22 defect structures with PBEsol, and then, with r²SCAN, the best at each charge that the defect held. A relaxation stops, often at its first step in the second functional, once it is predicted to gain under 4 meV more in the first or 8 meV in the second, and that gain is counted. One that runs out of steps may have up to 50 meV left. The size correction (after Kumagai and Oba) uses a static permittivity of 7.5 to 11.3 by axis.", "The remaining notes are on the crystal's structure and ground state.", "The gap in r²SCAN is typically 20 to 30% too narrow, by our tests."], "caution": "Some of these results are doubtful; see the notes after them.", "values": {"host_band_gap_eV": 6.66, "stable_charges": [2, 0, -2], "further_charges_may_be_stable": true, "transition_levels": [{"charges": "+2/0", "above_valence_band_eV": 0.74, "below_conduction_band_eV": 5.92}, {"charges": "0/-2", "above_valence_band_eV": 2.42, "below_conduction_band_eV": 4.24}]}, "structure": {"cell": {"a": 5.607, "b": 5.502, "c": 5.596, "beta": 99.7}, "sites": [["Y", "4e", 0.1953, 0.0245, 0.2863], ["O", "4e", 0.036, 0.7478, 0.51], ["F", "4e", 0.4468, 0.1868, 0.6422]], "relaxed_in": "r²SCAN", "starting_structure": "a calculated one from the Alexandria database"}, "ground_state": {"method": "r²SCAN", "program": "our DFT code", "energy_above_hull_meV_per_atom": 6, "magnetic_order": "none"}, "notes_on_the_results": {"notes": ["VASP then ran HSE06 on five of the defect's structures and on the perfect cell, with the atoms held. Those are the states that were stable in r²SCAN or might become so, and the hybrid hasn't tested any other charge. The valence-band top is the perfect cell's highest level, moved by r²SCAN's step from its k-point to the true top, and the gap of 6.7 eV is HSE06's by our DFT code.", "As the Fermi level rises through the gap, the defect's charge goes from +2 to 0, then −2. (+2/0) lies 0.74 eV above the valence-band top and 5.92 eV below the conduction-band bottom. It takes more than one electron at once, but there the charge +1 lies 0.02 eV higher, so near that a negative U isn't shown. (0/−2) lies 2.42 eV above the valence-band top and 4.24 eV below the conduction-band bottom. It takes more than one electron at once (negative U), and there the charge −1 lies 0.26 eV higher.", "Counting from the valence-band top, the study from r²SCAN's energies, in the same gap, has (+2/+1) at 0.53 eV; (+1/0) at 0.86 eV; (0/−2) at 2.25 eV.", "At a charge of −2, it has 3 Y at 2.17 to 2.23 Å, and one F atom has moved 2.5 Å away from it. At a charge of 0, it has 1 O at 1.46 Å. At a charge of +2, it has 2 O at 1.47 Å.", "At a charge of +1, HSE06 leaves a force of 1.9 eV/Å, net of any in the perfect cell, on an atom of a localised state that misses being stable by 0.02 eV, so that state might gain up to some tenths of an eV by relaxing.", "Only its likeliest places were calculated, so a lower one may have been missed. At a charge of −2 it has pushed one F so far that it may have taken that atom's site, and left that atom as the interstitial. The two may then cost less apart. Only the nearest neighbours are listed, so longer bonds may be left out.", "In the study in r²SCAN, the last hole at a charge of +2 is bound hardly more deeply, if at all, than one that traps itself in the perfect crystal, which gains 0.79 eV with its self-interaction avoided. So it may belong or pass to the host, and that charge may not be stable. HSE06 often makes so wide a gap too narrow, by a few tenths of an eV or, in the widest, by over 2 eV, so levels may lie further from one edge or both than is given, and one just inside the true gap may be missed.", "The remaining notes are on the crystal's structure and ground state.", "The crystal lies 6 meV per atom above another structure of this formula, a measured one (COD 2106385) in space group R-3m."]}, "run_times": {"this_property": ["Our DFT code, r²SCAN single point (12 atoms, 60 k-points): 8 s on 4 vCPUs (AMD EPYC).", "Our DFT code, HSE06 single point with band energies (12 atoms, 36 k-points, bands at 5 k-points): 42 s on 16 vCPUs (AMD EPYC).", "Our DFT code, r²SCAN single point with band energies (12 atoms, 126 k-points, bands at 4 k-points): 10 s on 4 vCPUs (AMD EPYC).", "Our DFT code, r²SCAN DFPT Γ-point phonons, permittivity and Born charges with their ground state (12 atoms, 60 k-points, further k-points of its own for the field's response): 19 s on 16 vCPUs (AMD EPYC).", "pydefect, finite-size charge corrections, 22 runs: 2 to 4 s each on 4 vCPUs, summing to 52 s.", "Its runs, timed or not, include those on the perfect crystal, and the semilocal search for the defect's structures."]}}